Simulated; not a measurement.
{"material": "amorphous SiO₂/largely crystalline HfO₂ with an oxide layer of 75% Sn and 25% Li", "family": "dipole layers between amorphous silica and largely crystalline hafnia", "design": {"dopant": "Sn", "codopant": "Li", "share": 25}, "added_cations_1e14_per_cm2": {"Li": 1.81, "Sn": 5.44}, "method": "Learned potentials made this structure. NEP89 quenched the two films, and PET-MAD relaxed them, and then, with every mass set to 25 u, melted the middle of the stack at 5000 K, held it at 3200 K for 4.5 ps, cooled it to 1400 K in 9 ps and then to 100 K, and relaxed it. r²SCAN at 500 eV (PAW, Γ point, dipole correction) then relaxed it for up to 12 steps, towards 0.12 eV/Å. Atoms tagged 0 stayed where the potentials put them, and those tagged 2 moved as one body. The undoped stacks' and crystalline oxides' values were calculated beforehand in the DFT code, with the same PAW files. A threshold shift is the vacuum step of a blank, which is the same stack with a layer of HfO₂, less this stack's.", "check_against_measurements": "This method missed its check: for six elements, differences between mean shifts were 0.32 V off, where 0.25 was allowed and predicting no change gives 0.44. That supports a large change's direction, and not its size. The other quantities are unchecked. No measured shift was compared for Li. No measured shift was compared for Sn.", "limits": "There is no silicon channel, gate metal or fixed charge, and the layer was put at the interface by hand. The potentials have no explicit long-range electrostatics. PET-MAD's energies favour large dipoles more than r²SCAN's do, so it probably exaggerates differences between layers. The slab's free faces can set its gap. The melt's height is fixed by an assumed volume for each oxide, which the added thickness mostly repeats.", "note": "This is one small glass. Its step scatters from glass to glass by 0.6 to 1.2 V, depending on the layer, so only the mean of many is a prediction. A state's shares are as the DFT code divides it among the atoms, and another division would give other shares.", "zero_of_the_shifts": "The blank only adds HfO₂ to HfO₂, which should shift nothing, yet its vacuum step lies 0.26 ± 0.05 V from that of the stack with no layer, for an unknown cause. So the zero of these shifts is unsure by about that much, and those from the blank were mostly more negative than the measured ones.", "threshold_shift_of_all_cells_V": {"mean": -0.307, "standard_error": 0.076, "cells": 122, "mean_from_the_stack_with_no_layer": -0.059}, "r2SCAN": {"vacuum_step_hafnia_less_silica_eV": -2.004, "slab_gap_eV": 3.152, "highest_filled_state_shares": {"O": 0.96, "Si": 0.02, "Hf": 0.01, "Sn": 0.02, "Li": 0.0}, "lowest_empty_state_shares": {"O": 0.56, "Si": 0.03, "Hf": 0.04, "Sn": 0.35, "Li": 0.01}, "threshold_shift_V": 0.581, "largest_force_left_eV_per_angstrom": 0.107, "dopants": {"Li": {"effective_coordination_number": 3.43, "oxygen_bond_angstrom": 2.028, "share_of_its_oxygens_on_Si": 0.5, "share_of_its_oxygens_on_Hf": 0.5}, "Sn": {"effective_coordination_number": 4.7, "oxygen_bond_angstrom": 2.005, "share_of_its_oxygens_on_Si": 0.59, "share_of_its_oxygens_on_Hf": 0.27}}, "Si_O_Si_bridges": 41, "oxygens_on_one_Si": 14, "O_O_bonds": 0}, "structure_from_the_learned_potentials": {"cell_angstrom": [10.5, 10.5, 29.0], "elements": "O O Si O O O O O O Si Si O Si Si Si O O O Si O O O Si O O O Si Si O O Si O O O Si O Si O O Si O O O O O Si O Si O Si Si O O Si Si Si O O O O O Si O O O O Si Si O O O O Hf Hf O Hf O O Hf O Hf O O Hf Hf O Hf O Hf O O O O O O Hf O O O O O Hf O Hf O O Hf Hf O O Hf O O O O O O O O O Hf O O O O Hf O O Hf Hf Hf O O Hf O Hf Hf O O O O O Hf O O O O Sn Li O Li Sn O Sn Sn O Sn O O O O Sn O O O", "tags": "100001000111110101000100000111101001000111011101100111001001000100101010111212121111222121222211111122111121212122212122121122121111222222221122111111111111111111111", "positions_angstrom": [[5.39, 4.472, 10.226], [2.27, 1.735, 8.44], [4.449, 5.534, 6.242], [8.019, 7.15, 5.249], [8.524, 3.012, 6.474], [2.9, 4.752, 9.788], [5.318, 6.712, 5.501], [0.569, 9.319, 8.689], [6.514, 10.289, 7.74], [2.853, 0.779, 9.582], [2.632, 7.313, 11.846], [5.997, 8.77, 9.992], [2.239, 10.419, 12.148], [9.988, 6.727, 14.428], [6.81, 8.898, 8.557], [7.536, 5.14, 12.93], [5.598, 1.404, 5.876], [8.348, 9.03, 9.155], [6.651, 0.181, 6.141], [6.735, 7.722, 7.447], [9.37, 0.597, 7.893], [2.772, 8.937, 11.671], [8.494, 4.187, 7.586], [1.124, 5.967, 8.365], [9.398, 8.479, 6.94], [2.342, 7.92, 7.218], [1.857, 1.486, 6.852], [9.482, 3.887, 10.247], [4.144, 1.458, 10.279], [3.934, 6.32, 11.558], [7.164, 2.807, 15.2], [7.057, 4.287, 8.287], [3.675, 3.552, 11.98], [2.818, 5.676, 6.148], [5.484, 4.293, 8.631], [1.738, 0.603, 10.76], [4.62, 2.615, 6.374], [8.17, 0.663, 5.705], [8.886, 5.684, 7.17], [6.511, 8.76, 11.607], [0.228, 5.436, 15.02], [7.529, 7.485, 11.668], [1.88, 10.378, 6.62], [5.378, 8.66, 12.792], [1.07, 10.378, 13.265], [1.449, 5.439, 9.861], [4.791, 5.529, 7.837], [3.99, 4.798, 10.981], [3.427, 0.918, 12.698], [1.972, 9.331, 7.853], [1.638, 6.504, 6.898], [8.694, 5.278, 10.629], [2.453, 7.197, 13.451], [8.37, 6.144, 11.988], [9.27, 1.555, 6.57], [6.573, 7.714, 5.827], [0.526, 4.291, 10.544], [0.367, 1.914, 6.293], [4.869, 4.063, 5.642], [7.43, 10.129, 11.82], [4.868, 2.918, 7.976], [9.285, 6.987, 6.288], [3.149, 9.836, 8.845], [9.739, 6.592, 12.819], [9.59, 3.572, 8.614], [6.321, 9.27, 5.355], [4.25, 2.02, 11.818], [9.541, 9.507, 8.196], [8.887, 2.591, 11.052], [3.066, 2.214, 6.054], [1.488, 6.743, 10.85], [0.346, 6.641, 5.896], [4.902, 4.203, 19.565], [8.515, 4.297, 19.664], [10.322, 0.4, 19.995], [3.198, 0.697, 22.214], [6.901, 3.147, 19.423], [8.447, 9.789, 21.735], [5.024, 9.343, 19.657], [6.696, 7.384, 23.748], [10.464, 1.426, 17.852], [4.905, 0.194, 18.165], [10.177, 8.361, 19.95], [6.538, 1.48, 18.253], [10.197, 5.945, 22.225], [3.193, 4.571, 23.698], [8.451, 3.28, 23.321], [8.503, 7.0, 15.114], [4.949, 8.532, 23.319], [8.525, 0.653, 18.174], [1.449, 7.061, 21.932], [4.946, 1.815, 21.928], [4.948, 7.063, 21.93], [3.195, 9.821, 23.682], [6.875, 8.417, 19.793], [8.529, 9.669, 19.602], [10.307, 5.627, 20.123], [0.166, 8.071, 15.032], [4.201, 5.138, 17.952], [8.602, 8.205, 17.914], [10.196, 7.383, 23.748], [3.198, 5.944, 22.225], [3.185, 0.378, 20.152], [1.481, 4.206, 19.616], [3.194, 8.385, 19.789], [3.211, 3.079, 20.021], [6.696, 5.947, 22.222], [3.264, 1.583, 18.568], [10.201, 2.13, 23.741], [5.799, 3.722, 14.936], [8.448, 8.535, 23.32], [10.424, 2.653, 16.252], [8.452, 4.539, 21.742], [1.452, 1.815, 21.923], [1.443, 9.786, 21.734], [6.713, 0.397, 20.073], [6.7, 9.827, 23.691], [5.033, 7.8, 18.226], [4.953, 9.788, 21.736], [10.202, 4.573, 23.699], [1.462, 9.486, 19.637], [3.197, 2.127, 23.748], [6.564, 5.658, 19.932], [1.37, 8.036, 18.046], [4.943, 4.537, 21.742], [4.947, 3.28, 23.323], [8.193, 3.995, 15.58], [6.698, 4.574, 23.693], [3.17, 6.95, 18.227], [6.908, 6.927, 18.306], [10.206, 6.954, 18.524], [3.054, 5.674, 20.025], [8.446, 7.064, 21.93], [10.199, 0.696, 22.215], [6.697, 2.133, 23.744], [1.448, 8.53, 23.319], [6.697, 0.698, 22.216], [3.2, 7.381, 23.751], [10.197, 9.825, 23.69], [8.449, 1.814, 21.928], [3.273, 9.494, 15.154], [1.722, 2.838, 18.028], [1.45, 3.279, 23.321], [1.448, 4.535, 21.74], [7.953, 1.928, 14.006], [6.91, 1.714, 16.34], [1.212, 5.441, 17.911], [1.123, 4.203, 16.243], [9.111, 8.794, 16.063], [5.785, 2.146, 12.204], [9.668, 1.554, 14.942], [4.125, 7.872, 14.317], [10.382, 0.049, 16.104], [7.172, 5.552, 14.826], [4.459, 5.052, 15.905], [4.875, 2.715, 18.116], [7.591, 1.544, 12.104], [5.238, 6.216, 14.331], [2.916, 3.87, 15.573], [6.302, 5.918, 16.656], [1.675, 0.287, 18.056], [1.322, 9.637, 15.09], [8.604, 5.64, 18.203], [10.056, 3.122, 19.257], [3.424, 6.851, 16.148]]}, "structure_after_r2SCAN": {"cell_angstrom": [10.5, 10.5, 29.0], "elements": "O O Si O O O O O O Si Si O Si Si Si O O O Si O O O Si O O O Si Si O O Si O O O Si O Si O O Si O O O O O Si O Si O Si Si O O Si Si Si O O O O O Si O O O O Si Si O O O O Hf Hf O Hf O O Hf O Hf O O Hf Hf O Hf O Hf O O O O O O Hf O O O O O Hf O Hf O O Hf Hf O O Hf O O O O O O O O O Hf O O O O Hf O O Hf Hf Hf O O Hf O Hf Hf O O O O O Hf O O O O Sn Li O Li Sn O Sn Sn O Sn O O O O Sn O O O", "tags": "100001000111110101000100000111101001000111011101100111001001000100101010111212121111222121222211111122111121212122212122121122121111222222221122111111111111111111111", "positions_angstrom": [[5.445, 4.445, 10.225], [2.27, 1.735, 8.44], [4.449, 5.534, 6.242], [8.019, 7.15, 5.249], [8.524, 3.012, 6.474], [2.972, 4.736, 9.792], [5.318, 6.712, 5.501], [0.569, 9.319, 8.689], [6.514, 10.289, 7.74], [2.884, 0.782, 9.576], [2.776, 7.303, 11.8], [6.033, 8.652, 9.992], [2.469, 10.342, 12.138], [10.287, 6.348, 14.314], [6.81, 8.898, 8.557], [7.816, 4.935, 12.767], [5.598, 1.404, 5.876], [8.345, 9.046, 9.154], [6.651, 0.181, 6.141], [6.735, 7.722, 7.447], [9.37, 0.597, 7.893], [2.997, 8.897, 11.571], [8.494, 4.187, 7.586], [1.124, 5.967, 8.365], [9.398, 8.479, 6.94], [2.342, 7.92, 7.218], [1.857, 1.486, 6.852], [9.588, 3.859, 10.213], [4.208, 1.444, 10.222], [4.031, 6.244, 11.598], [7.593, 2.403, 15.04], [7.057, 4.287, 8.287], [3.788, 3.473, 11.982], [2.818, 5.676, 6.148], [5.484, 4.293, 8.631], [1.846, 0.581, 10.826], [4.62, 2.615, 6.374], [8.17, 0.663, 5.705], [8.886, 5.684, 7.17], [6.646, 8.615, 11.562], [0.565, 4.994, 14.706], [7.726, 7.396, 11.636], [1.88, 10.378, 6.62], [5.575, 8.427, 12.786], [1.385, 10.176, 13.332], [1.522, 5.434, 9.845], [4.791, 5.529, 7.837], [4.058, 4.734, 10.993], [3.669, 0.833, 12.665], [1.972, 9.331, 7.853], [1.638, 6.504, 6.898], [8.833, 5.279, 10.496], [2.619, 7.238, 13.424], [8.575, 6.058, 11.899], [9.27, 1.555, 6.57], [6.573, 7.714, 5.827], [0.628, 4.261, 10.523], [0.367, 1.914, 6.293], [4.869, 4.063, 5.642], [7.505, 10.008, 11.752], [4.868, 2.918, 7.976], [9.285, 6.987, 6.288], [3.149, 9.836, 8.845], [9.971, 6.443, 12.712], [9.59, 3.572, 8.614], [6.321, 9.27, 5.355], [4.416, 1.967, 11.759], [9.541, 9.507, 8.196], [9.026, 2.546, 10.993], [3.066, 2.214, 6.054], [1.611, 6.742, 10.829], [0.346, 6.641, 5.896], [5.341, 3.637, 19.304], [8.969, 3.75, 19.414], [10.786, -0.163, 19.749], [3.661, 0.095, 21.965], [7.36, 2.594, 19.186], [8.91, 9.187, 21.486], [5.466, 8.797, 19.412], [7.159, 6.782, 23.499], [10.912, 0.891, 17.584], [5.378, -0.361, 17.91], [10.632, 7.802, 19.722], [6.998, 0.935, 18.032], [10.66, 5.343, 21.976], [3.656, 3.969, 23.45], [8.914, 2.678, 23.072], [8.826, 6.578, 15.046], [5.412, 7.93, 23.07], [8.967, 0.111, 17.965], [1.912, 6.459, 21.684], [5.409, 1.214, 21.679], [5.411, 6.461, 21.681], [3.658, 9.219, 23.433], [7.314, 7.858, 19.581], [8.979, 9.112, 19.365], [10.762, 5.067, 19.871], [0.492, 7.607, 15.054], [4.552, 4.551, 17.701], [9.038, 7.689, 17.717], [10.659, 6.781, 23.499], [3.66, 5.342, 21.976], [3.655, -0.19, 19.894], [1.926, 3.634, 19.346], [3.639, 7.826, 19.58], [3.663, 2.511, 19.766], [7.16, 5.345, 21.973], [3.717, 1.026, 18.309], [10.664, 1.528, 23.492], [6.183, 3.256, 14.779], [8.91, 7.933, 23.071], [10.813, 2.165, 15.996], [8.915, 3.937, 21.493], [1.914, 1.213, 21.674], [1.906, 9.185, 21.486], [7.16, -0.171, 19.839], [7.163, 9.225, 23.442], [5.469, 7.25, 18.017], [5.416, 9.186, 21.487], [10.665, 3.971, 23.45], [1.913, 8.934, 19.39], [3.66, 1.525, 23.499], [7.008, 5.094, 19.691], [1.822, 7.486, 17.835], [5.406, 3.935, 21.493], [5.41, 2.678, 23.074], [8.593, 3.62, 15.378], [7.161, 3.972, 23.444], [3.607, 6.41, 18.038], [7.357, 6.395, 18.102], [10.642, 6.421, 18.283], [3.5, 5.105, 19.786], [8.909, 6.462, 21.682], [10.662, 0.094, 21.966], [7.16, 1.531, 23.495], [1.911, 7.929, 23.07], [7.16, 0.096, 21.967], [3.663, 6.779, 23.502], [10.66, 9.223, 23.441], [8.912, 1.213, 21.679], [3.679, 9.082, 15.195], [2.169, 2.277, 17.772], [1.913, 2.678, 23.072], [1.911, 3.934, 21.491], [8.316, 1.574, 13.793], [7.426, 1.28, 16.156], [1.604, 4.886, 17.646], [1.452, 3.746, 15.934], [9.467, 8.438, 15.947], [5.976, 2.127, 12.037], [10.181, 1.002, 14.58], [4.462, 7.482, 14.246], [10.772, -0.435, 15.947], [7.504, 5.146, 14.678], [4.803, 4.559, 15.669], [5.33, 2.163, 17.873], [7.742, 1.416, 11.933], [5.545, 5.799, 14.141], [3.232, 3.457, 15.23], [6.639, 5.421, 16.48], [2.13, -0.269, 17.802], [1.735, 9.106, 14.986], [9.039, 5.11, 17.967], [10.5, 2.578, 19.01], [3.776, 6.358, 15.961]]}, "run_times": ["melt and quench of 2 cells with the learned potential PET-MAD, 64 runs (165 atoms): 2,043 to 7,352 s each on 4 vCPUs (AMD EPYC, Intel Xeon).", "r²SCAN relaxation, 126 runs (165 atoms): 115 to 735 s each on 16 vCPUs (AMD EPYC, Intel Xeon).", "HSE06 single point, 3 runs (165 atoms): 440 to 572 s each on 16 vCPUs (AMD EPYC)."]}